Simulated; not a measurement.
{"step": "AlH2(acac)* → AlH2* + acac*", "abbreviations": {"acac": "acetylacetonate, C5H7O2"}, "face": "θ-CuAl₂(101)", "about": "Part of a network of reactions for the thermal atomic layer deposition of CuAl2 on itself. The slab was cut from the crystal at rev-vdW-DF2's lattice (a = 6.044, c = 4.870 Å), and is 6.3 Å thick, with its lowest 42% of atoms held and Al and Cu outermost. In rev-vdW-DF2 its surface energy is 20% above that of the lowest face that was tried, (001), at chemical potentials midway between those of the film's equilibria with its two neighbouring solids. In rev-vdW-DF2's tests of this slab with Cl, CO and an adatom, a finer k-mesh than the energies' moved an energy of adsorption by up to 0.03 eV (2.5%), a wider cell (where the site was the same) by 0.01 eV (1.1%), and more held layers by 0.11 eV (10.4%), where the percentages are of those energies' mean size. By rev-vdW-DF2's static energies this ending would take up more Al even at the film's Al-poor limit, so a lone fragment here binds to a face that would probably be partly covered. The film is taken to be this form of the crystal, though it may grow in another, or be amorphous.", "method": "Plane-wave PAW DFT in our DFT code. rev-vdW-DF2 made the structures and vibrations, from starts that learned potentials proposed, and r²SCAN+rVV10, optB88-vdW and RPBE are single points on those structures. optB88-vdW is close kin to rev-vdW-DF2, so their agreement shows little, and RPBE has no dispersion, so it binds large fragments too weakly. A star marks what is adsorbed. Each fragment is alone in its cell on a clean face, where a film that grows is crowded and rough. Energies are electronic, with no zero-point energy unless they say so. The slab is Al48Cu24, with its lowest 30 atoms held, in a cell of 1.41 nm² by 25 Å, with a dipole correction. Its k-mesh is 2×2 shifted for structures and 3×3 shifted for energies, which are extrapolated from a Gaussian smearing of 0.2 eV. Each energy had a search for lower electronic states. rev-vdW-DF2's also tested for a magnet, and the other methods have spin only where it found one. Wavenumbers are with the slab held still, so by the reduced mass the stretch of a bond to one of its atoms is too low, by up to about half where that atom is much the lighter. Reactants and products are each at their lowest found, and apart, from runs that aren't among those timed here. Free molecules and solids were relaxed in rev-vdW-DF2 too, in cells and meshes of their own, and each method has one cutoff for them and the slab. Atoms count as bonded within 1.22 times the sum of their covalent radii plus 0.1 Å, and hollows of different stacking aren't told apart.", "search": "The learned potential PET-MAD began 32 scans, and refined the lowest, which it also tried at 24 other places. Another learned potential climbed from 32 copies of the lowest tops. DFT tried 3 of the lowest paths, and a lower one may exist. Moves between sites and conformers are taken to be faster than the step. One calculator jumped between all these structures, which is the likely cause of any warning on its trajectory's energy.", "known_errors": ["Against 15 barriers of small molecules on Ru, Rh, Ir and NiAl, derived from measurements (three are those of functionals that match molecular beams, one of them RPBE), the mean absolute error was 0.41 eV (46% of the mean size) in rev-vdW-DF2, 0.50 (55%) in r²SCAN+rVV10, 0.35 (39%) in optB88-vdW and 0.16 (18%) in RPBE. On average rev-vdW-DF2 put the 7 from the gas 0.56 eV (77%) too low, the 5 splittings on the surface 0.29 eV (31%) too low and the 3 recombinations 0.28 eV (22%) too high. In rev-vdW-DF2, 29 differences between them of over 0.2 eV (0.87 on average) were 58% off, and 86% had the right sign. So rev-vdW-DF2 missed our pass mark (0.2 eV and 25%, with differences under 50% off and 85% right in sign). RPBE met it. Trends between faces are barely tested. No measured case had a halogen, a precursor or a large ligand, or was on Mo or a silicide.", "In all 26 whole reactions that were checked against tabulated enthalpies (of metal halides, carbonyls and RuO₄), all four methods put the way from the gaseous precursor to the film too far uphill, by a mean 1.6 to 1.9 eV a molecule (47% to 57% of the mean size). Their spread doesn't show this error, and how it's shared among the steps is unknown.", "A random 162 steps were searched again on PET-MAD alone, about three times as hard and from another seed. In rev-vdW-DF2 its top was over 0.1 eV lower (about 14% of a typical barrier) in 24, and that much higher in 11. Only 10 of the lower ones were converged saddles that lead to the products, and those were at most 0.5 eV lower.", "As a test of the program alone, VASP made r²SCAN+rVV10 single points on the same structures for 1099 steps of smaller fragments without spin. Its barriers differed from our DFT code's by a mean 0.004 eV (0.6% of their mean size), and by at most 0.03."], "outcome": "The top is a saddle that was converged on DFT's forces, with a negative curvature along its mode. DFT relaxations from its two sides gave the structures before and after it. Those could stop at 0.05 eV/Å, so either may be a shelf and no true minimum. It's the highest point of a path of several stages, not all of which DFT followed. The reactants are still whole on both sides of this saddle, so it only changes how they're bound. A further search went on from there towards the products, and its top lies 0.08 eV lower in rev-vdW-DF2.", "top_above_the_reactants_eV": {"rev-vdW-DF2": 1.02, "r²SCAN+rVV10": 1.15, "optB88-vdW": 1.04, "RPBE": 0.68, "range": "0.47 eV, 48% of their mean size (0.13 eV without RPBE)"}, "top_above_the_free_molecule_eV": {"rev-vdW-DF2": -0.53, "r²SCAN+rVV10": -0.72, "optB88-vdW": -0.6, "RPBE": 0.76, "range": "1.48 eV, 227% of their mean size (0.19 eV without RPBE)", "signs": "differ, but only by RPBE's"}, "reaction_energy_eV": {"rev-vdW-DF2": 0.63, "r²SCAN+rVV10": 0.73, "optB88-vdW": 0.68, "RPBE": 0.07, "range": "0.66 eV, 125% of their mean size (0.10 eV without RPBE)", "signs": "agree"}, "rates": {"about": "By transition-state theory, at kT/h over the highest in free energy of the top and the two sides, with no tunnelling, diffusion or count of equivalent paths. Where two fragments meet, a constant is per site, and is to be multiplied by both coverages. The adsorbate's atoms vibrate harmonically on a rigid slab, with imaginary modes and those under 50 cm⁻¹ raised to that, which understates the entropy of what is loosely bound.", "°C": [200, 300, 400], "forward": {"rev-vdW-DF2_zero_point_change_to_the_top_eV": -0.04, "rev-vdW-DF2_prefactor_over_the_top_at_300_°C_per_s": "8.4e+13", "log10_rate_constant_per_s": {"rev-vdW-DF2": [3.4, 5.3, 6.6], "r²SCAN+rVV10": [2.1, 4.2, 5.7], "optB88-vdW": [3.2, 5.1, 6.5], "RPBE": [7.1, 8.3, 9.2], "range": [5.0, 4.1, 3.5], "range_without_RPBE": [1.3, 1.1, 0.9]}}, "backward": {"rev-vdW-DF2_zero_point_change_to_the_top_eV": 0.0, "rev-vdW-DF2_prefactor_over_the_top_at_300_°C_per_s": "6.0e+11", "log10_rate_constant_per_s": {"rev-vdW-DF2": [7.6, 8.3, 8.8], "r²SCAN+rVV10": [7.4, 8.1, 8.7], "optB88-vdW": [8.0, 8.6, 9.1], "RPBE": [5.4, 6.5, 7.3], "range": [2.6, 2.1, 1.8], "range_without_RPBE": [0.6, 0.5, 0.4]}}, "from_the_gas": {"about": "Of an ideal gas that is trapped at every collision, and then either leaves or takes this step, on 15 sites a nm².", "collisions_per_site_and_s_at_10_Pa": [7100.0, 6500.0, 6000.0], "log10_chance_per_collision": {"rev-vdW-DF2": [-0.4, -1.1, -1.7], "r²SCAN+rVV10": [0.0, -0.1, -0.5], "optB88-vdW": [-0.1, -0.6, -1.2], "RPBE": [-13.9, -12.4, -11.3], "range": [13.9, 12.3, 10.8], "range_without_RPBE": [0.4, 1.0, 1.2]}}}, "in_rev-vdW-DF2": {"apart": {"AlH2(acac)*": "Al to 2 Al and 1 Cu; C to 1 Al; O to 1 Al (×2); H to 1 Cu", "AlH2*": "Al to 2 Al and 1 Cu; H to 1 Al", "acac*": "O to 1 Al (×2)"}, "along_the_path": {"before": {"eV_against_the_top_on_the_structures_mesh": -0.32, "parting_Al1–O15_Å": 2.03, "bonded": "Al to 2 Al and 1 Cu; O to 1 Al; H to 1 Al"}, "top": {"eV_against_the_top_on_the_structures_mesh": 0.0, "parting_Al1–O15_Å": 1.95, "bonded": "Al to 2 Al and 1 Cu; O to 1 Al (×2); H to 1 Al"}, "after": {"eV_against_the_top_on_the_structures_mesh": -0.19, "parting_Al1–O15_Å": 1.96, "bonded": "Al to 2 Al and 1 Cu; O to 1 Al (×2); H to 1 Al"}}, "at_the_top": {"bonds_to_the_slab_Å": {"Al1–Cu(s)": [2.49], "Al1–Al(s)": [2.73, 2.92], "O7–Al(s)": [1.96], "O15–Al(s)": [1.93], "H16–Al(s)": [1.81]}, "own_bonds_Å": {"C2–C6": 1.49, "C6–O7": 1.3, "C6–C8": 1.41, "C8–C10": 1.38, "C10–C11": 1.48, "Al1–O15": 1.95, "C10–O15": 1.35, "Al1–H16": 1.71, "Al1–H17": 1.59}, "bader_charge_e": -0.74, "bader_charges_e": {"Al1": 2.09, "C2": 0.01, "C6": 0.7, "O7": -1.34, "C8": -0.01, "C10": 0.55, "C11": 0.01, "O15": -1.45}, "work_function_eV": {"clean": 4.6, "with_it": 3.82}, "d_band_centre_of_the_bonded_atoms_when_clean_eV": -3.3, "largest_move_of_a_slab_atom_Å": 0.4, "wavenumbers_cm-1": "121i 51 60 88 113 122 125 159 177 185 222 244 284 293 388 428 450 478 497 562 601 633 669 811 892 924 984 989 996 1010 1083 1150 1246 1305 1323 1340 1346 1357 1394 1406 1419 1445 1539 1861 2789 2869 2957 2979 3046 3051 3104", "structure_Å": "Al1 0.00 0.00 1.71; C2 4.32 0.50 3.38; H3 5.08 0.56 2.57; H4 4.74 -0.05 4.22; H5 4.10 1.54 3.68; C6 3.10 -0.15 2.82; O7 2.47 0.48 1.86; C8 2.69 -1.43 3.25; H9 3.26 -1.87 4.07; C10 1.69 -2.20 2.70; C11 1.42 -3.60 3.09; H12 2.06 -3.94 3.91; H13 0.36 -3.72 3.37; H14 1.58 -4.26 2.21; O15 0.90 -1.73 1.70; H16 0.43 1.53 1.09; H17 -0.36 0.17 3.25; Al(s) 0.59 1.18 -0.67; Cu(s) -1.34 -0.53 -0.32; Al(s) 0.33 -2.30 -0.05; Al(s) 3.15 1.39 0.26"}}, "notes": ["No barrier was sought between the gas and its adsorbed state."], "run_times": ["a search for a fragment's poses with the learned potential PET-MAD (89 atoms): 844 s on 16 vCPUs (AMD EPYC).", "a search for a step's saddles with the learned potential PET-MAD, 2 runs (89 atoms): 1,384 to 1,612 s each on 16 vCPUs (Intel Xeon).", "rev-vdW-DF2 search for a saddle and its ends in our DFT code, with the learned potential PET-MAD choosing the steps, 3 runs (89 atoms): 771 to 3,440 s each on 16 vCPUs (AMD EPYC, Intel Xeon).", "rev-vdW-DF2 relaxation of a slab in our DFT code (72 atoms): 53 s on 16 vCPUs (Intel Xeon).", "rev-vdW-DF2 single point on a slab in our DFT code, with a search for lower electronic states, 3 runs (72 to 89 atoms): 18 to 357 s each on 16 vCPUs (AMD EPYC, Intel Xeon).", "r²SCAN+rVV10 single point on a slab in our DFT code, with a search for lower electronic states, 2 runs (72 to 89 atoms): 197 to 322 s each on 16 vCPUs (Intel Xeon).", "optB88-vdW single point on a slab in our DFT code, with a search for lower electronic states, 2 runs (72 to 89 atoms): 32 to 42 s each on 16 vCPUs (AMD EPYC, Intel Xeon).", "RPBE single point on a slab in our DFT code, with a search for lower electronic states, 2 runs (72 to 89 atoms): 27 to 144 s each on 16 vCPUs (AMD EPYC, Intel Xeon).", "searches for saddles and their ends with a learned potential, and not DFT (89 atoms): 30 s on one shared H100.", "rev-vdW-DF2 force constants of an adsorbate by finite differences in our DFT code, 3 runs (89 atoms): 594 to 1,336 s each on 16 vCPUs (AMD EPYC, Intel Xeon)."]}